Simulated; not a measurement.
{"formula": "YAlSe3", "space_group": "Pm", "property": "orbital make-up of the electronic states", "method": {"name": "r²SCAN+rVV10, with Löwdin's projections of the states", "program": "our DFT code", "known_error": "In our tests on 61 crystals, our DFT code and VASP agreed within 0.05 eV on a centre and 1 point on a share nine times in ten, but another choice of orbitals often changes a share by 10 to 60% of itself, and typically moves a centre by 0.1 eV, or by 0.3 for an early metal's d and 0.7 for a metal's p."}, "notes": ["Our DFT code projects the states on free atoms' orbitals, made orthogonal by Löwdin's method, and our own script averages over energy, so counts and shares are approximate.", "A shell's centre is the mean energy of the middle 80% of its filled states, over all its element's atoms, and its marks are the means around their 10% and 90% points. Its count includes its share of the bonds, so a formally empty shell has one too.", "Energies are from the valence-band top, and states are counted down to −17 eV. A shell may have gaps between its marks, so its centre is a mean and needn't be a level. Weight in a distant band can pull a mark far out, and the centre too.", "The shares of the highest filled and the lowest empty state are means over any states that are degenerate with them. Those within 0.3 eV can differ, since a flatter band nearby can outweigh that state.", "The rest of the states lies in shells that aren't named, such as most elements' outer s, or in no orbital, as between the atoms. Most metals' empty p shells aren't projected on, so their neighbours' counts and shares take in part of that weight.", "The d shell of Y is wide enough to take in part of the neighbours' states, so its weight in the filled states can be too high.", "These states are calculated without spin–orbit coupling, which would split Se 4p.", "The remaining notes are on the crystal's structure and ground state.", "The gap in r²SCAN+rVV10 is typically 20 to 30% too narrow, by our tests."], "values": {"filled_shells": {"Y 4d": {"electrons_per_atom": 1.8, "centre_eV": null, "lower_mark_eV": null, "upper_mark_eV": -0.7}, "Al 3p": {"electrons_per_atom": 1.7, "centre_eV": null, "lower_mark_eV": null, "upper_mark_eV": -1.7}, "Se 4p": {"electrons_per_atom": 4.6, "centre_eV": -1.95, "lower_mark_eV": -4.1, "upper_mark_eV": -0.6}}, "shares_within_0.3_eV_of_the_valence_band_top_percent": {"Se 4p": 92, "Y 4d": 5, "Al 3p": 1, "the rest": 3}, "shares_within_0.3_eV_of_the_conduction_band_bottom_percent": {"Y 4d": 77, "Se 4p": 14, "the rest": 9}, "shares_of_the_highest_filled_state_percent": {"Se 4p": 95, "Y 4d": 3, "the rest": 2}, "shares_of_the_lowest_empty_state_percent": {"Y 4d": 79, "Se 4p": 11, "the rest": 10}}, "structure": {"cell": {"a": 7.236, "b": 3.883, "c": 9.793, "beta": 93.71}, "sites": [["Y", "1a", 0, 0, 0], ["Y", "1a", 0.3061, 0, 0.3614], ["Al", "1b", 0.0765, 0.5, 0.7204], ["Al", "1b", 0.7497, 0.5, 0.3478], ["Se", "1a", 0.2615, 0, 0.787], ["Se", "1a", 0.7037, 0, 0.2007], ["Se", "1b", 0.0466, 0.5, 0.4724], ["Se", "1b", 0.2189, 0.5, 0.1473], ["Se", "1b", 0.5251, 0.5, 0.506], ["Se", "1b", 0.8054, 0.5, 0.8431]], "relaxed_in": "r²SCAN+rVV10", "starting_structure": "a calculated one from the Alexandria database"}, "ground_state": {"method": "r²SCAN+rVV10", "program": "our DFT code", "energy_above_hull_meV_per_atom": 30, "magnetic_order": "none"}, "notes_on_the_results": {"notes": ["Part of Y 4d lies far down, among the s bands, which pull its lower mark down to −10.6 eV, and can pull its centre too, which comes out at −2.78 eV, so neither is given as a value.", "Part of Al 3p lies far down, among the s bands, which pull its lower mark down to −12.6 eV, and can pull its centre too, which comes out at −5.58 eV, so neither is given as a value."]}, "run_times": {"this_property": ["Our DFT code, r²SCAN+rVV10 single point with density of states (10 atoms, 84 k-points, 672-point k-mesh for the density of states): 46 s on 16 vCPUs (AMD EPYC)."]}}